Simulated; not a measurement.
{"formula": "CdZnS2", "space_group": "Pmn2_1", "property": "Raman spectrum", "method": {"name": "harmonic modes at Γ, from force constants, Born charges and Raman tensors by perturbation theory in r²SCAN, with Placzek's formula for a powder's areas at 532 nm and 300 K, off resonance", "program": "The DFT code, with our own scripts for the modes, their symmetries and their areas", "known_error": "In our tests on 40 insulators, half of 110 measured Raman lines were met within 1.4%, and nine in ten within 7%; the line of largest area was the one that is measured strongest in 8 of 10 crystals (whose spectra we took from memory), and no efficiency was set against a measured one."}, "notes": ["Strongest means of largest area. Widths aren't calculated, and a narrow line may stand taller.", "Only a few kinds of bond are examined in naming a mode's motion, so it may also stretch others.", "Stability away from Γ wasn't calculated.", "The remaining notes are on the crystal's structure and ground state.", "The gap in r²SCAN is typically 20 to 30% too narrow, by our tests."], "caution": "Some of these results are doubtful; see the notes after them.", "values": {"lines_allowed_by_symmetry": 21, "strongest_line_cm-1": 317, "strongest_line_percent_of_area": 28, "strongest_line_efficiency_1e-9_per_cm_per_sr": 66, "total_efficiency_1e-9_per_cm_per_sr": 240, "lines": [{"frequency_cm-1": 45, "symmetry": "A2", "area_percent_of_strongest": null, "kinetic_energy_and_motion": "Cd 80%, S 16%"}, {"frequency_cm-1": 53, "symmetry": "B1", "area_percent_of_strongest": "<1", "kinetic_energy_and_motion": "Zn 43%, Cd 35%, S 22%"}, {"frequency_cm-1": 54, "symmetry": "A1", "area_percent_of_strongest": 16, "kinetic_energy_and_motion": "Cd 59%, Zn 22%, S 19%"}, {"frequency_cm-1": 80, "symmetry": "A1", "area_percent_of_strongest": 17, "kinetic_energy_and_motion": "Zn 48%, Cd 36%, S 16%"}, {"frequency_cm-1": 81, "symmetry": "A2", "area_percent_of_strongest": 9, "kinetic_energy_and_motion": "Zn 79%, S 16%"}, {"frequency_cm-1": 85, "symmetry": "B2", "area_percent_of_strongest": 3, "kinetic_energy_and_motion": "Cd 70%, Zn 20%"}, {"frequency_cm-1": 157, "symmetry": "B2", "area_percent_of_strongest": "<1", "kinetic_energy_and_motion": "Cd 56%, Zn 41%"}, {"frequency_cm-1": 159, "symmetry": "A1", "area_percent_of_strongest": 76, "kinetic_energy_and_motion": "Zn 60%, Cd 31%"}, {"frequency_cm-1": 178, "symmetry": "B2", "area_percent_of_strongest": "<1", "kinetic_energy_and_motion": "Zn 86%"}, {"frequency_cm-1": 241, "symmetry": "A1", "area_percent_of_strongest": 19, "kinetic_energy_and_motion": "S 74%"}, {"frequency_cm-1": 243, "symmetry": "B1", "area_percent_of_strongest": 15, "kinetic_energy_and_motion": "S 73%, Zn 16%; stretches Zn–S"}, {"frequency_cm-1": 252, "symmetry": "A2", "area_percent_of_strongest": 24, "kinetic_energy_and_motion": "S 80%; stretches Zn–S"}, {"frequency_cm-1": 255, "symmetry": "B2", "area_percent_of_strongest": 10, "kinetic_energy_and_motion": "S 73%, Zn 18%; stretches Zn–S"}, {"frequency_cm-1": 259, "symmetry": "B1", "area_percent_of_strongest": 1, "kinetic_energy_and_motion": "S 79%; stretches Zn–S"}, {"frequency_cm-1": 260, "symmetry": "A1", "area_percent_of_strongest": 22, "kinetic_energy_and_motion": "S 83%"}, {"frequency_cm-1": 275, "symmetry": "A1", "area_percent_of_strongest": 9, "kinetic_energy_and_motion": "S 82%, Zn 16%; stretches Zn–S"}, {"frequency_cm-1": 278, "symmetry": "A2", "area_percent_of_strongest": 11, "kinetic_energy_and_motion": "S 87%; stretches Zn–S"}, {"frequency_cm-1": 287, "symmetry": "B2", "area_percent_of_strongest": "<1", "kinetic_energy_and_motion": "S 95%"}, {"frequency_cm-1": 316, "symmetry": "B2", "area_percent_of_strongest": 3, "kinetic_energy_and_motion": "S 97%; stretches Zn–S"}, {"frequency_cm-1": 317, "symmetry": "A1", "area_percent_of_strongest": 100, "kinetic_energy_and_motion": "S 89%; stretches Zn–S"}, {"frequency_cm-1": 322, "symmetry": "B2", "area_percent_of_strongest": 23, "kinetic_energy_and_motion": "S 94%; stretches Zn–S"}], "optical_modes_by_where_symmetry_allows_them": {"Raman": "4A2", "Raman and infrared": "7A1 + 3B1 + 7B2"}, "mean_electronic_permittivity": 5.44}, "structure": {"cell": {"a": 3.956, "b": 6.984, "c": 6.455}, "sites": [["Cd", "2a", 0, 0.0945, 0], ["Zn", "2a", 0, 0.4223, 0.4976], ["S", "2a", 0, 0.1053, 0.608], ["S", "2a", 0, 0.4367, 0.1322]], "relaxed_in": "r²SCAN", "starting_structure": "a calculated one from the Alexandria database"}, "ground_state": {"method": "r²SCAN", "program": "dft", "energy_above_hull_meV_per_atom": 21, "magnetic_order": "none"}, "notes_on_the_results": {"notes": ["Its lines under 50 cm⁻¹ aren't counted among the strongest, in the shares or in the efficiencies. They lie close to the laser's own line, and their areas go nearly as the inverse square of an unsure frequency. As calculated, and in percent of the strongest line above 50 cm⁻¹, the area is 82 at 45 cm⁻¹.", "The line at 159 cm⁻¹ is 76% as strong as the strongest, so the calculation's error could make them change places.", "In the vibration at 317 cm⁻¹, with the largest move of an atom taken as 0.1 Å, the first-order changes of length include −0.02 to +0.12 Å for Zn–S (2.33 to 2.37 Å long, and changing most at 2.33) and −0.06 to 0.00 Å for Cd–S (2.52 to 2.54 Å long).", "For the three strongest lines above 50 cm⁻¹, the sites with at least 15% of the kinetic energy are: S1 (72%) and S2 (17%) in the A1 line at 317 cm⁻¹; Zn (60%) and Cd (31%) in the A1 line at 159 cm⁻¹; S2 (41%) and S1 (39%) in the A2 line at 252 cm⁻¹. An element's sites are numbered in the structure's order.", "With a least direct gap of only 1.98 eV in r²SCAN, the Raman strengths are rough, and in our test a gap of 1.2 eV gave ZnO the wrong strongest line. They grow fast as a gap narrows, so any error in the gap shows in them, and a laser of 2.33 eV that is near the real gap, or above it, gives other strengths, by resonance.", "Polar modes are given at their transverse frequencies, with only the Raman area that is scattered within about 15 cm⁻¹ of those. Their longitudinal and oblique waves scatter at other frequencies, up to 337 cm⁻¹, and are left out of the lines, the total and the shares.", "The remaining notes are on the crystal's structure and ground state.", "Another structure of this formula, one built by analogy in space group I-42d, lies 13 meV per atom below the crystal."]}, "run_times": {"this_property": ["r²SCAN DFPT Γ-point phonons, permittivity and Born charges with their ground state (8 atoms, 90 k-points, further k-points of its own for the field's response): 23 s on 16 vCPUs (AMD EPYC).", "r²SCAN DFPT Raman tensors and χ⁽²⁾ with their ground state (8 atoms, 96 k-points, 462-point k-mesh for the density and further k-points of its own for the field's response): 3.4 min on 16 vCPUs (Intel Xeon).", "Together these used 61 vCPU-minutes."]}}